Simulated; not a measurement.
{"formula": "C12H12Br2CdN2O2", "space_group": "P-1", "property": "point defect", "of": {"defect": "Br vacancy"}, "method": {"name": "r²SCAN+rVV10 supercell at one k-point, searched from several starting structures in PBEsol, corrected for its size, and set against HSE06's band edges", "program": "VASP 6.6.1, with our DFT code for the band edges and the permittivity, and pydefect 0.10.1 for the correction", "known_error": "Seven anion vacancies' levels were 0.6 eV from measured ones on average; formation energies were 0.5 eV off for Schottky and Frenkel pairs, nearly all in halides, and a like calculation of neutral oxygen vacancies was 0.8 eV off."}, "notes": ["Charges from +3 to −1 were calculated, in a supercell of 124 atoms whose images lie 10.7 Å apart. There, at one mean-value k-point, away from Γ, VASP relaxed twelve defect structures with PBEsol, and then, with r²SCAN+rVV10, the best at each charge that the defect held. A relaxation stops, often at its first step in the second functional, once it is predicted to gain under 4 meV more in the first or 8 meV in the second, and that gain is counted. One that runs out of steps may have up to 50 meV left. The size correction (after Kumagai and Oba) uses a static permittivity of 4.1 to 5.9 by axis.", "The remaining notes are on the crystal's structure and ground state.", "The gap in r²SCAN+rVV10 is typically 20 to 30% too narrow, by our tests."], "caution": "Some of these results are doubtful; see the notes after them.", "values": {"host_band_gap_eV": 3.48, "stable_charges": [1], "further_charges_may_be_stable": true, "transition_levels": [], "formation_energy_with_fermi_level_at_valence_band_top_eV": {"+1": -1.23}, "formation_energy_with_fermi_level_in_mid_gap_eV": 0.51, "growth_for_these_energies": {"chemical_potentials_from_elements_at_0_K_eV": {"Br": -1.44}, "in_equilibrium_with": ["the phases into which the crystal would decompose, in its place", "elemental C", "solid CH₄ from the Materials Project", "solid H₂O from the Materials Project", "solid Cd(NH₃)₂Br₂ (structure by analogy)", "solid NH₄Br from the Materials Project", "solid Cd(OH)Br from our own calculations"]}}, "structure": {"cell": {"a": 4.011, "b": 7.966, "c": 9.972, "alpha": 83.56, "beta": 83.28, "gamma": 84.32}, "sites": [["N", "2i", 0.0224, 0.2136, 0.7972], ["H", "2i", 0.0359, 0.6003, 0.0653], ["H", "2i", 0.0717, 0.909, 0.6873], ["H", "2i", 0.1689, 0.4154, 0.332], ["H", "2i", 0.1951, 0.5907, 0.7535], ["H", "2i", 0.3896, 0.6125, 0.1505], ["H", "2i", 0.3374, 0.7063, 0.5263], ["Cd", "1a", 0, 0, 0], ["C", "2i", 0.0242, 0.508, 0.7216], ["C", "2i", 0.1151, 0.6182, 0.1634], ["C", "2i", 0.1921, 0.2382, 0.6802], ["C", "2i", 0.264, 0.9472, 0.6072], ["C", "2i", 0.3555, 0.1132, 0.5914], ["C", "2i", 0.409, 0.8349, 0.5164], ["O", "2i", 0.2161, 0.4004, 0.6263], ["Br", "2i", 0.4208, 0.188, 0.1024]], "relaxed_in": "r²SCAN+rVV10", "starting_structure": "a measured one from the Crystallography Open Database"}, "ground_state": {"method": "r²SCAN+rVV10", "program": "our DFT code", "energy_above_hull_meV_per_atom": 217, "magnetic_order": "none"}, "notes_on_the_results": {"notes": ["Aligned by the mean electrostatic potential, HSE06's valence-band top lies 0.39 eV below r²SCAN+rVV10's, and its conduction-band bottom 0.34 eV above r²SCAN+rVV10's, whose gap is 2.74 eV with the supercell's settings. Unless it is said below, a deep level stays put while those edges move, so its depth changes by that edge's shift.", "At a charge of +1, its 2 nearest Cd (at first 2.72 to 2.79 Å away) move about 0.3 Å outwards, and its 8 nearest H (at first 2.80 to 3.19 Å away) move about 0.05 Å inwards. At a charge of −1, one Cd atom nearby moves 1.0 Å towards the site, and then has 2 N at 2.50 to 2.84 Å, 1 Cd at 2.73 Å, 2 Br at 2.90 Å and 2 H at 2.93 to 3.05 Å.", "By these energies the crystal can't form from Br₂, H₂, N₂ and O₂ at 1000 K and 1 bar (−1.08 eV for Br, −0.71 eV for H, −1.03 eV for N and −1.10 eV for O), so, of the growths that its competing phases allow, the one that needs the least of those gases is taken, whether or not it is the best. These energies put the crystal 217 meV per atom above its competing phases of other formulas, so it is taken as level with them, which narrows the chemical potentials' range or fixes them.", "These further numbers aren't settled. With a calculated band mass of 1.8 free-electron masses, a hydrogen-like model would bind the electron at a charge of 0 by roughly 1.1 eV, though it doesn't hold for so tight an orbit.", "At a charge of −1, but for the move of the conduction-band bottom to HSE06's, electrons are bound hardly more deeply than in the perfect crystal, if at all, and may lie on the host. So that charge isn't counted. Whether a charge more negative than +1 is stable isn't known, since that turns on an energy that this method can't give.", "These numbers aren't settled, and are only for information. With the Fermi level at the valence-band top, the formation energy came out at 4.89 eV at a charge of −1. Counted from the valence-band top, the runs put the level (+1/−1) at 3.06 eV.", "With the Fermi level less than 1.23 eV above the valence-band top its energy is below zero, so it would form until it had pushed the Fermi level back. No growth is in equilibrium with so unstable a crystal. Its own atoms' chemical potentials are on average 0.22 eV higher than those that are used, and one element's may be many times that, which would shift the formation energies, but not the levels.", "Only the nearest neighbours are listed, so longer bonds may be left out. HSE06 often makes so wide a gap too narrow, by a few tenths of an eV or, in the widest, by over 2 eV, so levels may lie further from one edge or both than is given, and one just inside the true gap may be missed. The edges' error also passes into the formation energies of charged states, and of those with a shallow or localised carrier."]}, "run_times": {"this_property": ["Our DFT code, r²SCAN single point, 2 runs (31 atoms): 7 s (36 k-points) and 19 s (144 k-points) on 16 vCPUs (AMD EPYC).", "Our DFT code, r²SCAN single point with band energies, 3 runs (31 atoms, 36 k-points): from 6 s (bands at 15 k-points) to 15 s (bands at 114 k-points) on 16 vCPUs (AMD EPYC), summing to 30 s.", "Our DFT code, HSE06 single point with band energies (31 atoms, 36 k-points, bands at 2 k-points): 3.4 min on 16 vCPUs (AMD EPYC).", "Our DFT code, r²SCAN single point with band energies (31 atoms, 64 k-points, bands at 4 k-points): 8 s on 16 vCPUs (AMD EPYC).", "Our DFT code, r²SCAN DFPT Γ-point phonons, permittivity and Born charges with their ground state (31 atoms, 56 k-points, further k-points of its own for the field's response): 85 s on 16 vCPUs (AMD EPYC).", "pydefect, finite-size charge corrections, 11 runs: 2 to 3 s each on 4 vCPUs (AMD EPYC), summing to 26 s.", "Its runs, timed or not, include those on the perfect crystal, and any on an element, but not those behind its hull of competing phases."]}}